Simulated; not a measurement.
{"material": "amorphous Mg₇₀Cu₂₄Ag₆", "nominal_atomic_percent": {"Ag": 6.0, "Cu": 24.0, "Mg": 70.0}, "how_its_cells_were_made": "The learned potential PET-MAD-S 1.6 cooled 6 melts of about 100 atoms (starting temperature 1200 to 1400 K) at 14 to 16 K/ps, with its pressure corrected to DFT's, to 45% of their starting temperature, and then to 300 K in a few ps. VASP, in r²SCAN at one k-point, without spin, then relaxed each glass's atoms and volume at 0 K. So fast a quench leaves more disorder than a real glass has, and the composition may really crystallise or unmix.", "cells": 6, "density": {"method": "The volume that VASP's r²SCAN gave after the learned potential's quench.", "known_error": "Against 31 measured amorphous metals it was 3% high on average, and its root-mean-square error in a change was 9%.", "g_per_cm3": 3.41}, "resistivity": {"method": "Calculated by the Kubo–Greenwood formula, in r²SCAN without spin, by our plane-wave PAW DFT code, at 500 eV on a shifted 3×3×3 mesh. The formula's delta function is broadened to a half-width of 0.1 eV at 1/e of its height. The cells' conductivities are averaged over the axes and then over the cells. The structure is VASP's relaxed one, with no thermal motion, so the temperature enters only by the Fermi function. Spin–orbit coupling, localisation beyond the cell, and a real sample's impurities, voids and surfaces are left out.", "known_error": "It narrowly missed our bar on 93 measured amorphous metals with under 40% of Mn, Fe and Co. It was about 10% low on average, and the root-mean-square error of the logarithm was 26% (32% among films), against 53% for one constant. By a split made afterwards, the 71 that are based on transition metals give 21% against 28%, with 83% of clearly different pairs in the right order, where our bar is 85%. All ten that measure over 300 µΩ cm came out at 0.4 to 0.7 of that. Only one of the 93 held nitrogen, and none was a boride or phosphide of an early transition metal.", "numerical_tests": "In tests on other cells, a 4×4×4 mesh moved seven resistivities by −2 to +7%. In PBEsol, 200 atoms moved three glasses' by about 1%, and raised a better conductor's by 19%. Our own sum on VASP's matrix elements agreed within 3% in three cells, in r²SCAN and PBEsol.", "cautions": ["Some of these results are doubtful; see the notes after them."], "at_300_k_microohm_cm": 68.1, "its_standard_error_over_the_cells": 6.0, "by_cell_microohm_cm": {"1": 90.5, "2": 83.5, "3": 62.3, "4": 57.8, "5": 63.8, "6": 62.5}, "at_other_broadenings_microohm_cm": {"0.05 eV": 85.1, "0.2 eV": 67.2, "0.4 eV": 74.6}, "notes_on_the_results": {"cautions": ["In cells 1, 2, 4, 5 and 6, the program found no broadening at which the conductivity is level at 300 K.", "Halving or doubling the broadening changes it by over a fifth, so it isn't converged.", "Among the 16 checked alloys that were calculated at under 100 µΩ cm, one constant did nearly as well as this method (27% against 24%), and so good a conductor can need a larger cell."]}}, "thermal_conductivity": {"method": "The electrons' part is from the same Kubo–Greenwood sums, in r²SCAN without spin, by our plane-wave PAW DFT code. The vibrations' part is by the harmonic theory of Allen and Feldman, in r²SCAN without spin, by our plane-wave PAW DFT code. That relaxed the atoms of cells 1 and 2 again, and found the force constants by perturbation theory, at 500 eV and Γ with the levels smeared by 0.2 eV. They were interpolated to 4×4×4 wavevectors, and the theory's delta function was given a standard deviation of 0.58 meV. The structure is frozen at every temperature. Anharmonicity and the long free paths of sound waves are left out.", "known_error": "It failed our check on 17 totals from laboratories, with a root-mean-square error of the logarithm of 44%, against 42% for a guess from one resistivity for all. Without one paper's three Fe–Sn films, whose values are indirect, those are 27 and 39%. By a split made afterwards, the seven non-magnetic ones, all bulk glasses of Zr or Pd, give 9 and 15%, but are too few to judge by. The electrons' part has the resistivity's error. In five non-magnetic glasses the vibrations' part was 0.4 to 0.8 of what the measured total leaves after the Wiedemann–Franz law. Only room temperature was compared.", "cautions": ["Some of these results are doubtful; see the notes after them."], "total_at_300_k_w_per_m_k": 10.6, "electrons_part_at_300_k_w_per_m_k": 10.0, "their_lorenz_number_v2_per_k2": 2.27e-08, "vibrations_part_at_300_k_w_per_m_k": 0.56, "total_by_temperature_w_per_m_k": {"100 K": 4.0, "150 K": 5.74, "200 K": 7.37, "250 K": 8.95, "300 K": 10.6, "400 K": 14.1, "500 K": 18.1, "600 K": 22.6}, "notes_on_the_results": {"cautions": ["Halving or doubling the broadening changes the electrons' part by over a fifth, so it isn't converged."]}}, "thermopower": {"method": "The same Kubo–Greenwood sums, in r²SCAN without spin, by our plane-wave PAW DFT code.", "known_error": "It isn't converged in the mesh or the broadening, and halving or doubling that flipped its sign in about a third of 270 alloys. In three papers' nine glasses, eight of them based on Ca or Ga, its sign was right, and its root-mean-square error was 4 µV/K, against 6 for guessing zero. It didn't follow their changes with composition.", "at_300_k_microvolt_per_k": -5.1, "its_standard_error_over_the_cells": 3.0, "at_other_broadenings_microvolt_per_k": {"0.05 eV": -9.3, "0.2 eV": -2.9}}, "density_of_states": {"method": "Our sums over the same levels, in r²SCAN without spin, by our plane-wave PAW DFT code, each broadened by exp(−x²/s²) with s = 0.15 eV, and counting both spins.", "known_error": "It wasn't checked against measurements. A measured Sommerfeld coefficient is larger than the bare one, by the electrons' coupling to vibrations and spins.", "at_the_fermi_level_per_ev_and_atom": 0.27, "bare_sommerfeld_coefficient_mj_per_k2_and_mole_of_atoms": 0.64, "by_depth_below_the_fermi_level_per_ev_and_atom": {"0.5 eV": 0.4, "1 eV": 0.37, "1.5 eV": 0.33, "2 eV": 0.41, "2.5 eV": 0.88, "3 eV": 1.74, "3.5 eV": 1.79, "4 eV": 0.86, "4.5 eV": 0.35, "5 eV": 0.31, "5.5 eV": 1.17, "6 eV": 0.29, "6.5 eV": 0.17, "7 eV": 0.12, "7.5 eV": 0.08, "8 eV": 0.05}}, "thermodynamics": {"method": "Our harmonic sums over the modes of cells 1 and 2, in r²SCAN without spin, by our plane-wave PAW DFT code, at constant volume and with no part for electrons or spins.", "known_error": "They weren't checked against measurements. They leave out anharmonicity, expansion, the glass transition and the configurational entropy.", "heat_capacity_j_per_g_k": {"100 K": 0.388, "150 K": 0.499, "200 K": 0.554, "250 K": 0.583, "300 K": 0.601, "400 K": 0.619, "500 K": 0.628, "600 K": 0.633}, "vibrational_entropy_at_300_k_j_per_k_and_mole_of_atoms": 33.0, "zero_point_energy_mev_per_atom": 32.9}, "run_times": ["r²SCAN ground state and Kubo–Greenwood sums in our DFT code, 6 runs (100 atoms): 170 to 224 s each on 16 vCPUs (AMD EPYC).", "r²SCAN relaxation, perturbation theory and Allen–Feldman sums in our DFT code, 2 runs (100 atoms): 664 to 848 s each on 16 vCPUs (AMD EPYC)."]}